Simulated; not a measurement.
{"formula": "Lu2O3", "space_group": "Ia-3", "property": "the elastic constants, and the bulk, shear and Young's moduli, in HSE06", "method": {"name": "small strains in HSE06, starting from the crystal as relaxed in HSE06", "program": "dft", "run_in": "HSE06", "as_run": ["The DFT code strained the relaxed crystal in HSE06. Its stresses are corrected for a coarse k-mesh by runs of r²SCAN."], "in_general": "The crystal is relaxed in HSE06, with D3 dispersion if its ground state is in HSE06+D3 or has layers, chains or molecules, and strained slightly along each independent direction, in its magnetic order. Each cell's atoms are relaxed on a coarse k-mesh, and r²SCAN's change of stress on a fine one corrects for that, except in magnetic, correlated or nearly gapless insulators. The moduli are Hill's means at 0 K. The DFT code relaxes the crystal and each strained cell's atoms, and gives the stresses. Our own scripts combine them and fit the constants."}, "notes": ["The DFT code strained the relaxed crystal in HSE06. Its stresses are corrected for a coarse k-mesh by runs of r²SCAN."], "structure": {"cell": {"a": 10.392}, "sites": [["Lu", "8a", 0, 0, 0], ["Lu", "24d", 0.2834, 0, 0.25], ["O", "48e", 0.0976, 0.1414, 0.6301]], "relaxed_in": "HSE06", "starting_structure": "a published one from the Crystallography Open Database, whose coordinates are uncertain"}, "values": {"bulk_modulus_in_HSE06_in_GPa": 159, "shear_modulus_in_HSE06_in_GPa": 75, "Young's_modulus_in_HSE06_in_GPa": 195}, "notes_on_the_results": {"notes": ["Elastic constants in GPa (atoms relaxed under strains of about 1%): C₁₁ = 245, C₁₂ = 117, C₄₄ = 83.6.", "A polycrystal, by Hill's mean: bulk modulus 159 GPa, shear modulus 75.2 GPa, Young's modulus 195 GPa, Poisson's ratio 0.30.", "Held at HSE06's lattice and not its own, and with its atoms relaxed, r²SCAN gives a bulk modulus of 157 GPa and a shear modulus of 74.5 GPa."]}, "run_times": {"this_calculation": ["r²SCAN relaxation in a fixed cell for the elastic constants, 3 runs (40 atoms, 32 k-points, 4 steps): 32 to 56 s each on 16 vCPUs, summing to 2.0 min.", "HSE06 relaxation in a fixed cell for the elastic constants, 2 runs (40 atoms, 2×2×2 k-mesh): 47 s (2 steps) and 47 s (3 steps) on 16 vCPUs.", "r²SCAN single point for the elastic constants, 2 runs (40 atoms, 2×2×2 k-mesh): 21 to 22 s each on 4 vCPUs (AMD EPYC).", "r²SCAN single point for the elastic constants, 2 runs (40 atoms, 32 k-points): 12 to 18 s each on 16 vCPUs (AMD EPYC).", "Together these used 68 vCPU-minutes."]}}